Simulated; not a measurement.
{"series": "A radical breaks one of a surface atom's bonds (the etchant: H; the surface: 4H-SiC(000-1), with one H on each top C atom; the site: 1; the atom's end groups at first: H; the atom that the radical attacks: the reacting one; the kind of bond: one to the solid; the earlier steps' gas: H₂)", "what_changes": "the number of earlier steps on that atom", "about": "These values are gathered from the members' own records, and the series may have further members that aren't given here. A pair of members is compared in the methods that have both. The methods disagree on it if two put it in opposite orders, each by more than any stated margin, and it's otherwise too close to tell if one is within that margin. Signs are counted likewise. A percentage is null where the mean size is within the margin. Agreement between methods doesn't show that they're right.", "quantities": [{"quantity": "the barrier from the lowest earlier minimum on the surface to the saddle, in eV", "methods_and_checks": [{"for": ["0, (*Si)₃CH, bond to *Si (a back bond)"], "about": "Plane-wave PAW DFT on slabs in VASP 6.6.1, with no zero-point terms. A learned potential proposed the structures, r²SCAN+rVV10 converged them, and any other method is a single point on those. For five abstractions of H from silanes and germane by H or Br atoms in the gas, whose measured activation energies are 0.03 to 0.22 eV, r²SCAN+rVV10 and HSE06-D3(BJ) gave no barrier, and CCSD(T) on r²SCAN+rVV10's paths was 67% too low, so all missed our mark. The highest step of one atom's removal didn't predict the measured activation energies of eight whole etches of Si and SiO₂, and missed our mark. Three of those, all by halogens or their atoms, had a stage for which no path to a stable product was found, and the other five were off by 0.8 eV on average (about 80%). These checks, and any counts of repeated searches, are from calculations in our DFT code, another code. The quickest 26 of 28 steps that were searched afresh in both codes had the same sort of outcome, though in one a search found only a part of the path. Their r²SCAN+rVV10 barriers and other energies differed by a mean 0.018 eV (under 2%), and by at most 0.05 eV but for two reaction energies (0.13 and 0.28 eV), whose searches probably found different products. The other 2 weren't compared. RPBE has no dispersion term, so can put a state that dispersion binds, as it does a large adsorbed molecule, far too high. The methods' agreement is therefore also counted without it. A value “on a cluster” is a hybrid's on the slab, corrected to the named method on a cluster that is cut from it, and so isn't independent of that hybrid's."}, {"for": ["1, (*Si)₂CH₂, bond to *Si (a back bond)", "2, (*Si)CH₃, bond to *Si (a back bond)"], "about": "Plane-wave PAW DFT on slabs in VASP 6.6.1, with no zero-point terms. A learned potential proposed the structures, r²SCAN+rVV10 converged them, and any other method is a single point on those. For five abstractions of H from silanes and germane by H or Br atoms in the gas, whose measured activation energies are 0.03 to 0.22 eV, r²SCAN+rVV10 and HSE06-D3(BJ) gave no barrier, and CCSD(T) on r²SCAN+rVV10's paths was 67% too low, so all missed our mark. The highest step of one atom's removal didn't predict the measured activation energies of eight whole etches of Si and SiO₂, and missed our mark. Three of those, all by halogens or their atoms, had a stage for which no path to a stable product was found, and the other five were off by 0.8 eV on average (about 80%). These checks, and any counts of repeated searches, are from calculations in our DFT code, another code. The quickest 26 of 28 steps that were searched afresh in both codes had the same sort of outcome, though in one a search found only a part of the path. Their r²SCAN+rVV10 barriers and other energies differed by a mean 0.018 eV (under 2%), and by at most 0.05 eV but for two reaction energies (0.13 and 0.28 eV), whose searches probably found different products. The other 2 weren't compared. RPBE has no dispersion term, so can put a state that dispersion binds, as it does a large adsorbed molecule, far too high. The methods' agreement is therefore also counted without it."}], "members": [{"member": "0, (*Si)₃CH, bond to *Si (a back bond)", "note": "Its own record lists a doubt.", "r²SCAN+rVV10": 1.11, "CCSD(T) on a cluster": 1.38, "HSE06-D3(BJ)": 1.17, "rev-vdW-DF2": 0.92, "RPBE": 0.99, "ωB97M-V on a cluster": 1.29}, {"member": "1, (*Si)₂CH₂, bond to *Si (a back bond)", "note": "Its own record lists a doubt. Earlier steps pressed their atoms into a tight place, and the value includes the relief of any strain there. Its path was found by leading the etchant in along one line, and a free one may react elsewhere first.", "r²SCAN+rVV10": 0.32, "HSE06-D3(BJ)": 0.41, "rev-vdW-DF2": 0.21, "RPBE": 0.27}, {"member": "2, (*Si)CH₃, bond to *Si (a back bond)", "note": "Its own record lists a doubt. A search for the etchant's first reaction there has a record of its own. Earlier steps left its group in a pit, and the value includes the relief of any strain there.", "r²SCAN+rVV10": 0.24, "HSE06-D3(BJ)": 0.33, "rev-vdW-DF2": 0.15, "RPBE": 0.16}], "agreement": {"margin": 0.03, "all methods but CCSD(T) on a cluster and RPBE and ωB97M-V on a cluster": {"on_each_member's_sign": {"agree": 3, "disagree": 0}, "on_each_pair's_order": {"agree": 3, "disagree": 0}}, "all methods": {"on_each_member's_sign": {"agree": 3, "disagree": 0}, "on_each_pair's_order": {"agree": 3, "disagree": 0}}, "HSE06-D3(BJ) against r²SCAN+rVV10": {"on_each_member's_sign": {"agree": 3, "disagree": 0}, "on_each_pair's_order": {"agree": 3, "disagree": 0}, "mean_difference": 0.08, "mean_absolute_difference_as_percent_of_the_mean_size": 14.4, "mean_absolute_difference_in_changes_between_members_as_percent_of_their_mean_size": 3.4}, "rev-vdW-DF2 against r²SCAN+rVV10": {"on_each_member's_sign": {"agree": 3, "disagree": 0}, "on_each_pair's_order": {"agree": 3, "disagree": 0}, "mean_difference": -0.13, "mean_absolute_difference_as_percent_of_the_mean_size": 23.4, "mean_absolute_difference_in_changes_between_members_as_percent_of_their_mean_size": 11.5}, "RPBE against r²SCAN+rVV10": {"on_each_member's_sign": {"agree": 3, "disagree": 0}, "on_each_pair's_order": {"agree": 3, "disagree": 0}, "mean_difference": -0.0833, "mean_absolute_difference_as_percent_of_the_mean_size": 15.0, "mean_absolute_difference_in_changes_between_members_as_percent_of_their_mean_size": 8.0}}}, {"quantity": "the largest rise on the whole way from the reactants to the products, any desorption included, in eV", "methods_and_checks": [{"for": ["0, (*Si)₃CH, bond to *Si (a back bond)"], "about": "Plane-wave PAW DFT on slabs in VASP 6.6.1, with no zero-point terms. A learned potential proposed the structures, r²SCAN+rVV10 converged them, and any other method is a single point on those. For five abstractions of H from silanes and germane by H or Br atoms in the gas, whose measured activation energies are 0.03 to 0.22 eV, r²SCAN+rVV10 and HSE06-D3(BJ) gave no barrier, and CCSD(T) on r²SCAN+rVV10's paths was 67% too low, so all missed our mark. The highest step of one atom's removal didn't predict the measured activation energies of eight whole etches of Si and SiO₂, and missed our mark. Three of those, all by halogens or their atoms, had a stage for which no path to a stable product was found, and the other five were off by 0.8 eV on average (about 80%). These checks, and any counts of repeated searches, are from calculations in our DFT code, another code. The quickest 26 of 28 steps that were searched afresh in both codes had the same sort of outcome, though in one a search found only a part of the path. Their r²SCAN+rVV10 barriers and other energies differed by a mean 0.018 eV (under 2%), and by at most 0.05 eV but for two reaction energies (0.13 and 0.28 eV), whose searches probably found different products. The other 2 weren't compared. RPBE has no dispersion term, so can put a state that dispersion binds, as it does a large adsorbed molecule, far too high. The methods' agreement is therefore also counted without it. A value “on a cluster” is a hybrid's on the slab, corrected to the named method on a cluster that is cut from it, and so isn't independent of that hybrid's."}, {"for": ["1, (*Si)₂CH₂, bond to *Si (a back bond)", "2, (*Si)CH₃, bond to *Si (a back bond)"], "about": "Plane-wave PAW DFT on slabs in VASP 6.6.1, with no zero-point terms. A learned potential proposed the structures, r²SCAN+rVV10 converged them, and any other method is a single point on those. For five abstractions of H from silanes and germane by H or Br atoms in the gas, whose measured activation energies are 0.03 to 0.22 eV, r²SCAN+rVV10 and HSE06-D3(BJ) gave no barrier, and CCSD(T) on r²SCAN+rVV10's paths was 67% too low, so all missed our mark. The highest step of one atom's removal didn't predict the measured activation energies of eight whole etches of Si and SiO₂, and missed our mark. Three of those, all by halogens or their atoms, had a stage for which no path to a stable product was found, and the other five were off by 0.8 eV on average (about 80%). These checks, and any counts of repeated searches, are from calculations in our DFT code, another code. The quickest 26 of 28 steps that were searched afresh in both codes had the same sort of outcome, though in one a search found only a part of the path. Their r²SCAN+rVV10 barriers and other energies differed by a mean 0.018 eV (under 2%), and by at most 0.05 eV but for two reaction energies (0.13 and 0.28 eV), whose searches probably found different products. The other 2 weren't compared. RPBE has no dispersion term, so can put a state that dispersion binds, as it does a large adsorbed molecule, far too high. The methods' agreement is therefore also counted without it."}], "members": [{"member": "0, (*Si)₃CH, bond to *Si (a back bond)", "note": "Its own record lists a doubt.", "r²SCAN+rVV10": 1.11, "CCSD(T) on a cluster": 1.38, "HSE06-D3(BJ)": 1.17, "rev-vdW-DF2": 0.92, "RPBE": 1.07, "ωB97M-V on a cluster": 1.33}, {"member": "1, (*Si)₂CH₂, bond to *Si (a back bond)", "note": "Its own record lists a doubt. Earlier steps pressed their atoms into a tight place, and the value includes the relief of any strain there. Its path was found by leading the etchant in along one line, and a free one may react elsewhere first.", "r²SCAN+rVV10": 0.32, "HSE06-D3(BJ)": 0.41, "rev-vdW-DF2": 0.21, "RPBE": 0.34}, {"member": "2, (*Si)CH₃, bond to *Si (a back bond)", "note": "Its own record lists a doubt. A search for the etchant's first reaction there has a record of its own. Earlier steps left its group in a pit, and the value includes the relief of any strain there.", "r²SCAN+rVV10": 0.24, "HSE06-D3(BJ)": 0.33, "rev-vdW-DF2": 0.15, "RPBE": 0.22}], "agreement": {"margin": 0.03, "all methods but CCSD(T) on a cluster and RPBE and ωB97M-V on a cluster": {"on_each_member's_sign": {"agree": 3, "disagree": 0}, "on_each_pair's_order": {"agree": 3, "disagree": 0}}, "all methods": {"on_each_member's_sign": {"agree": 3, "disagree": 0}, "on_each_pair's_order": {"agree": 3, "disagree": 0}}, "HSE06-D3(BJ) against r²SCAN+rVV10": {"on_each_member's_sign": {"agree": 3, "disagree": 0}, "on_each_pair's_order": {"agree": 3, "disagree": 0}, "mean_difference": 0.08, "mean_absolute_difference_as_percent_of_the_mean_size": 14.4, "mean_absolute_difference_in_changes_between_members_as_percent_of_their_mean_size": 3.4}, "rev-vdW-DF2 against r²SCAN+rVV10": {"on_each_member's_sign": {"agree": 3, "disagree": 0}, "on_each_pair's_order": {"agree": 3, "disagree": 0}, "mean_difference": -0.13, "mean_absolute_difference_as_percent_of_the_mean_size": 23.4, "mean_absolute_difference_in_changes_between_members_as_percent_of_their_mean_size": 11.5}, "RPBE against r²SCAN+rVV10": {"on_each_member's_sign": {"agree": 3, "disagree": 0}, "on_each_pair's_order": {"agree": 3, "disagree": 0}, "mean_difference": -0.0133, "mean_absolute_difference_as_percent_of_the_mean_size": 4.8, "mean_absolute_difference_in_changes_between_members_as_percent_of_their_mean_size": 6.9}}}, {"quantity": "the saddle's energy from the gas, in eV", "methods_and_checks": [{"for": ["0, (*Si)₃CH, bond to *Si (a back bond)"], "about": "Plane-wave PAW DFT on slabs in VASP 6.6.1, with no zero-point terms. A learned potential proposed the structures, r²SCAN+rVV10 converged them, and any other method is a single point on those. For five abstractions of H from silanes and germane by H or Br atoms in the gas, whose measured activation energies are 0.03 to 0.22 eV, r²SCAN+rVV10 and HSE06-D3(BJ) gave no barrier, and CCSD(T) on r²SCAN+rVV10's paths was 67% too low, so all missed our mark. The highest step of one atom's removal didn't predict the measured activation energies of eight whole etches of Si and SiO₂, and missed our mark. Three of those, all by halogens or their atoms, had a stage for which no path to a stable product was found, and the other five were off by 0.8 eV on average (about 80%). These checks, and any counts of repeated searches, are from calculations in our DFT code, another code. The quickest 26 of 28 steps that were searched afresh in both codes had the same sort of outcome, though in one a search found only a part of the path. Their r²SCAN+rVV10 barriers and other energies differed by a mean 0.018 eV (under 2%), and by at most 0.05 eV but for two reaction energies (0.13 and 0.28 eV), whose searches probably found different products. The other 2 weren't compared. RPBE has no dispersion term, so can put a state that dispersion binds, as it does a large adsorbed molecule, far too high. The methods' agreement is therefore also counted without it. A value “on a cluster” is a hybrid's on the slab, corrected to the named method on a cluster that is cut from it, and so isn't independent of that hybrid's."}, {"for": ["1, (*Si)₂CH₂, bond to *Si (a back bond)", "2, (*Si)CH₃, bond to *Si (a back bond)"], "about": "Plane-wave PAW DFT on slabs in VASP 6.6.1, with no zero-point terms. A learned potential proposed the structures, r²SCAN+rVV10 converged them, and any other method is a single point on those. For five abstractions of H from silanes and germane by H or Br atoms in the gas, whose measured activation energies are 0.03 to 0.22 eV, r²SCAN+rVV10 and HSE06-D3(BJ) gave no barrier, and CCSD(T) on r²SCAN+rVV10's paths was 67% too low, so all missed our mark. The highest step of one atom's removal didn't predict the measured activation energies of eight whole etches of Si and SiO₂, and missed our mark. Three of those, all by halogens or their atoms, had a stage for which no path to a stable product was found, and the other five were off by 0.8 eV on average (about 80%). These checks, and any counts of repeated searches, are from calculations in our DFT code, another code. The quickest 26 of 28 steps that were searched afresh in both codes had the same sort of outcome, though in one a search found only a part of the path. Their r²SCAN+rVV10 barriers and other energies differed by a mean 0.018 eV (under 2%), and by at most 0.05 eV but for two reaction energies (0.13 and 0.28 eV), whose searches probably found different products. The other 2 weren't compared. RPBE has no dispersion term, so can put a state that dispersion binds, as it does a large adsorbed molecule, far too high. The methods' agreement is therefore also counted without it."}], "members": [{"member": "0, (*Si)₃CH, bond to *Si (a back bond)", "note": "Its own record lists a doubt.", "r²SCAN+rVV10": 1.03, "CCSD(T) on a cluster": 1.37, "HSE06-D3(BJ)": 1.14, "rev-vdW-DF2": 0.83, "RPBE": 1.07, "ωB97M-V on a cluster": 1.33}, {"member": "1, (*Si)₂CH₂, bond to *Si (a back bond)", "note": "Its own record lists a doubt. Earlier steps pressed their atoms into a tight place, and the value includes the relief of any strain there. Its path was found by leading the etchant in along one line, and a free one may react elsewhere first.", "r²SCAN+rVV10": 0.23, "HSE06-D3(BJ)": 0.38, "rev-vdW-DF2": 0.11, "RPBE": 0.34}, {"member": "2, (*Si)CH₃, bond to *Si (a back bond)", "note": "Its own record lists a doubt. A search for the etchant's first reaction there has a record of its own. Earlier steps left its group in a pit, and the value includes the relief of any strain there.", "r²SCAN+rVV10": 0.16, "HSE06-D3(BJ)": 0.3, "rev-vdW-DF2": 0.05, "RPBE": 0.22}], "agreement": {"margin": 0.03, "all methods but CCSD(T) on a cluster and RPBE and ωB97M-V on a cluster": {"on_each_member's_sign": {"agree": 3, "disagree": 0}, "on_each_pair's_order": {"agree": 3, "disagree": 0}}, "all methods": {"on_each_member's_sign": {"agree": 3, "disagree": 0}, "on_each_pair's_order": {"agree": 3, "disagree": 0}}, "HSE06-D3(BJ) against r²SCAN+rVV10": {"on_each_member's_sign": {"agree": 3, "disagree": 0}, "on_each_pair's_order": {"agree": 3, "disagree": 0}, "mean_difference": 0.133, "mean_absolute_difference_as_percent_of_the_mean_size": 28.2, "mean_absolute_difference_in_changes_between_members_as_percent_of_their_mean_size": 4.6}, "rev-vdW-DF2 against r²SCAN+rVV10": {"on_each_member's_sign": {"agree": 3, "disagree": 0}, "on_each_pair's_order": {"agree": 3, "disagree": 0}, "mean_difference": -0.143, "mean_absolute_difference_as_percent_of_the_mean_size": 30.3, "mean_absolute_difference_in_changes_between_members_as_percent_of_their_mean_size": 10.3}, "RPBE against r²SCAN+rVV10": {"on_each_member's_sign": {"agree": 3, "disagree": 0}, "on_each_pair's_order": {"agree": 3, "disagree": 0}, "mean_difference": 0.07, "mean_absolute_difference_as_percent_of_the_mean_size": 14.8, "mean_absolute_difference_in_changes_between_members_as_percent_of_their_mean_size": 8.0}}}, {"quantity": "the adsorption energy, in eV", "methods_and_checks": [{"for": ["0, (*Si)₃CH, bond to *Si (a back bond)"], "about": "Plane-wave PAW DFT on slabs in VASP 6.6.1, with no zero-point terms. A learned potential proposed the structures, r²SCAN+rVV10 converged them, and any other method is a single point on those. For five abstractions of H from silanes and germane by H or Br atoms in the gas, whose measured activation energies are 0.03 to 0.22 eV, r²SCAN+rVV10 and HSE06-D3(BJ) gave no barrier, and CCSD(T) on r²SCAN+rVV10's paths was 67% too low, so all missed our mark. The highest step of one atom's removal didn't predict the measured activation energies of eight whole etches of Si and SiO₂, and missed our mark. Three of those, all by halogens or their atoms, had a stage for which no path to a stable product was found, and the other five were off by 0.8 eV on average (about 80%). These checks, and any counts of repeated searches, are from calculations in our DFT code, another code. The quickest 26 of 28 steps that were searched afresh in both codes had the same sort of outcome, though in one a search found only a part of the path. Their r²SCAN+rVV10 barriers and other energies differed by a mean 0.018 eV (under 2%), and by at most 0.05 eV but for two reaction energies (0.13 and 0.28 eV), whose searches probably found different products. The other 2 weren't compared. RPBE has no dispersion term, so can put a state that dispersion binds, as it does a large adsorbed molecule, far too high. The methods' agreement is therefore also counted without it. A value “on a cluster” is a hybrid's on the slab, corrected to the named method on a cluster that is cut from it, and so isn't independent of that hybrid's."}, {"for": ["1, (*Si)₂CH₂, bond to *Si (a back bond)", "2, (*Si)CH₃, bond to *Si (a back bond)"], "about": "Plane-wave PAW DFT on slabs in VASP 6.6.1, with no zero-point terms. A learned potential proposed the structures, r²SCAN+rVV10 converged them, and any other method is a single point on those. For five abstractions of H from silanes and germane by H or Br atoms in the gas, whose measured activation energies are 0.03 to 0.22 eV, r²SCAN+rVV10 and HSE06-D3(BJ) gave no barrier, and CCSD(T) on r²SCAN+rVV10's paths was 67% too low, so all missed our mark. The highest step of one atom's removal didn't predict the measured activation energies of eight whole etches of Si and SiO₂, and missed our mark. Three of those, all by halogens or their atoms, had a stage for which no path to a stable product was found, and the other five were off by 0.8 eV on average (about 80%). These checks, and any counts of repeated searches, are from calculations in our DFT code, another code. The quickest 26 of 28 steps that were searched afresh in both codes had the same sort of outcome, though in one a search found only a part of the path. Their r²SCAN+rVV10 barriers and other energies differed by a mean 0.018 eV (under 2%), and by at most 0.05 eV but for two reaction energies (0.13 and 0.28 eV), whose searches probably found different products. The other 2 weren't compared. RPBE has no dispersion term, so can put a state that dispersion binds, as it does a large adsorbed molecule, far too high. The methods' agreement is therefore also counted without it."}], "members": [{"member": "0, (*Si)₃CH, bond to *Si (a back bond)", "note": "Its own record lists a doubt.", "r²SCAN+rVV10": -0.08, "CCSD(T) on a cluster": -0.01, "HSE06-D3(BJ)": -0.03, "rev-vdW-DF2": -0.09, "RPBE": 0.08, "ωB97M-V on a cluster": 0.04}, {"member": "1, (*Si)₂CH₂, bond to *Si (a back bond)", "note": "Its own record lists a doubt. Earlier steps pressed their atoms into a tight place, and the value includes the relief of any strain there.", "r²SCAN+rVV10": -0.09, "HSE06-D3(BJ)": -0.03, "rev-vdW-DF2": -0.1, "RPBE": 0.07}, {"member": "2, (*Si)CH₃, bond to *Si (a back bond)", "note": "Its own record lists a doubt. A search for the etchant's first reaction there has a record of its own. Earlier steps left its group in a pit, and the value includes the relief of any strain there.", "r²SCAN+rVV10": -0.08, "HSE06-D3(BJ)": -0.03, "rev-vdW-DF2": -0.1, "RPBE": 0.06}], "agreement": {"margin": 0.03, "all methods but CCSD(T) on a cluster and RPBE and ωB97M-V on a cluster": {"on_each_member's_sign": {"agree": 0, "disagree": 0, "too_close_to_tell": 3}, "on_each_pair's_order": {"agree": 0, "disagree": 0, "too_close_to_tell": 3}}, "all methods": {"on_each_member's_sign": {"agree": 0, "disagree": 3}, "on_each_pair's_order": {"agree": 0, "disagree": 0, "too_close_to_tell": 3}}, "HSE06-D3(BJ) against r²SCAN+rVV10": {"on_each_member's_sign": {"agree": 0, "disagree": 0, "too_close_to_tell": 3}, "on_each_pair's_order": {"agree": 0, "disagree": 0, "too_close_to_tell": 3}, "mean_difference": 0.0533, "mean_absolute_difference_as_percent_of_the_mean_size": 64.0, "mean_absolute_difference_in_changes_between_members_as_percent_of_their_mean_size": null}, "rev-vdW-DF2 against r²SCAN+rVV10": {"on_each_member's_sign": {"agree": 3, "disagree": 0}, "on_each_pair's_order": {"agree": 0, "disagree": 0, "too_close_to_tell": 3}, "mean_difference": -0.0133, "mean_absolute_difference_as_percent_of_the_mean_size": 16.0, "mean_absolute_difference_in_changes_between_members_as_percent_of_their_mean_size": null}, "RPBE against r²SCAN+rVV10": {"on_each_member's_sign": {"agree": 0, "disagree": 3}, "on_each_pair's_order": {"agree": 0, "disagree": 0, "too_close_to_tell": 3}, "mean_difference": 0.153, "mean_absolute_difference_as_percent_of_the_mean_size": 184.0, "mean_absolute_difference_in_changes_between_members_as_percent_of_their_mean_size": null}}}, {"quantity": "the reaction energy, in eV", "methods_and_checks": [{"for": ["0, (*Si)₃CH, bond to *Si (a back bond)"], "about": "Plane-wave PAW DFT on slabs in VASP 6.6.1, with no zero-point terms. A learned potential proposed the structures, r²SCAN+rVV10 converged them, and any other method is a single point on those. For five abstractions of H from silanes and germane by H or Br atoms in the gas, whose measured activation energies are 0.03 to 0.22 eV, r²SCAN+rVV10 and HSE06-D3(BJ) gave no barrier, and CCSD(T) on r²SCAN+rVV10's paths was 67% too low, so all missed our mark. The highest step of one atom's removal didn't predict the measured activation energies of eight whole etches of Si and SiO₂, and missed our mark. Three of those, all by halogens or their atoms, had a stage for which no path to a stable product was found, and the other five were off by 0.8 eV on average (about 80%). These checks, and any counts of repeated searches, are from calculations in our DFT code, another code. The quickest 26 of 28 steps that were searched afresh in both codes had the same sort of outcome, though in one a search found only a part of the path. Their r²SCAN+rVV10 barriers and other energies differed by a mean 0.018 eV (under 2%), and by at most 0.05 eV but for two reaction energies (0.13 and 0.28 eV), whose searches probably found different products. The other 2 weren't compared. RPBE has no dispersion term, so can put a state that dispersion binds, as it does a large adsorbed molecule, far too high. The methods' agreement is therefore also counted without it. A value “on a cluster” is a hybrid's on the slab, corrected to the named method on a cluster that is cut from it, and so isn't independent of that hybrid's."}, {"for": ["1, (*Si)₂CH₂, bond to *Si (a back bond)", "2, (*Si)CH₃, bond to *Si (a back bond)"], "about": "Plane-wave PAW DFT on slabs in VASP 6.6.1, with no zero-point terms. A learned potential proposed the structures, r²SCAN+rVV10 converged them, and any other method is a single point on those. For five abstractions of H from silanes and germane by H or Br atoms in the gas, whose measured activation energies are 0.03 to 0.22 eV, r²SCAN+rVV10 and HSE06-D3(BJ) gave no barrier, and CCSD(T) on r²SCAN+rVV10's paths was 67% too low, so all missed our mark. The highest step of one atom's removal didn't predict the measured activation energies of eight whole etches of Si and SiO₂, and missed our mark. Three of those, all by halogens or their atoms, had a stage for which no path to a stable product was found, and the other five were off by 0.8 eV on average (about 80%). These checks, and any counts of repeated searches, are from calculations in our DFT code, another code. The quickest 26 of 28 steps that were searched afresh in both codes had the same sort of outcome, though in one a search found only a part of the path. Their r²SCAN+rVV10 barriers and other energies differed by a mean 0.018 eV (under 2%), and by at most 0.05 eV but for two reaction energies (0.13 and 0.28 eV), whose searches probably found different products. The other 2 weren't compared. RPBE has no dispersion term, so can put a state that dispersion binds, as it does a large adsorbed molecule, far too high. The methods' agreement is therefore also counted without it."}], "members": [{"member": "0, (*Si)₃CH, bond to *Si (a back bond)", "note": "Its own record lists a doubt.", "r²SCAN+rVV10": 0.38, "CCSD(T) on a cluster": 0.63, "HSE06-D3(BJ)": 0.44, "rev-vdW-DF2": 0.22, "RPBE": 0.41, "ωB97M-V on a cluster": 0.59}, {"member": "1, (*Si)₂CH₂, bond to *Si (a back bond)", "note": "Its own record lists a doubt. Earlier steps pressed their atoms into a tight place, and the value includes the relief of any strain there.", "r²SCAN+rVV10": -1.67, "HSE06-D3(BJ)": -1.5, "rev-vdW-DF2": -1.77, "RPBE": -1.68}, {"member": "2, (*Si)CH₃, bond to *Si (a back bond)", "note": "Its own record lists a doubt. A search for the etchant's first reaction there has a record of its own. Earlier steps left its group in a pit, and the value includes the relief of any strain there.", "r²SCAN+rVV10": -2.61, "HSE06-D3(BJ)": -2.5, "rev-vdW-DF2": -2.69, "RPBE": -3.12}], "agreement": {"margin": 0.03, "all methods but CCSD(T) on a cluster and RPBE and ωB97M-V on a cluster": {"on_each_member's_sign": {"agree": 3, "disagree": 0}, "on_each_pair's_order": {"agree": 3, "disagree": 0}}, "all methods": {"on_each_member's_sign": {"agree": 3, "disagree": 0}, "on_each_pair's_order": {"agree": 3, "disagree": 0}}, "HSE06-D3(BJ) against r²SCAN+rVV10": {"on_each_member's_sign": {"agree": 3, "disagree": 0}, "on_each_pair's_order": {"agree": 3, "disagree": 0}, "mean_difference": 0.113, "mean_absolute_difference_as_percent_of_the_mean_size": 7.3, "mean_absolute_difference_in_changes_between_members_as_percent_of_their_mean_size": 3.7}, "rev-vdW-DF2 against r²SCAN+rVV10": {"on_each_member's_sign": {"agree": 3, "disagree": 0}, "on_each_pair's_order": {"agree": 3, "disagree": 0}, "mean_difference": -0.113, "mean_absolute_difference_as_percent_of_the_mean_size": 7.3, "mean_absolute_difference_in_changes_between_members_as_percent_of_their_mean_size": 2.7}, "RPBE against r²SCAN+rVV10": {"on_each_member's_sign": {"agree": 3, "disagree": 0}, "on_each_pair's_order": {"agree": 3, "disagree": 0}, "mean_difference": -0.163, "mean_absolute_difference_as_percent_of_the_mean_size": 11.8, "mean_absolute_difference_in_changes_between_members_as_percent_of_their_mean_size": 18.1}}}]}